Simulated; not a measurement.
{"formula": "TiPd3", "space_group": "P6_3/mmc", "property": "relaxed structure and ground state", "method": {"name": "revPBE", "program": "dft", "in_general": "The crystal is relaxed with density functional theory in a plane-wave PAW code, using revPBE, a GGA functional, with spin. DFT starts from a learned potential's guess (PET-MAD or PET-OMat) where that lies near the starting structure, and from the starting structure too where the guess goes far. A few collinear magnetic orders are tried wherever a moment survives, and the relaxation keeps the starting symmetry unless such an order lowers it. All this is at 0 K, for perfectly ordered crystals, without zero-point energy, spin–orbit coupling, a Hubbard U or long-range dispersion forces."}, "structure": {"cell": {"a": 5.584, "c": 9.119}, "sites": [["Ti", "2a", 0, 0, 0], ["Ti", "2c", "1/3", "2/3", 0.25], ["Pd", "6g", 0.5, 0, 0], ["Pd", "6h", 0.8337, 0.6674, 0.25]], "relaxed_in": "revPBE", "starting_structure": "a calculated one from the Materials Project", "before_relaxation": {"space_group": "P6_3/mmc", "cell": {"a": 5.514, "c": 8.99}, "sites": [["Ti", "2a", 0, 0, 0], ["Ti", "2c", "1/3", "2/3", 0.25], ["Pd", "6g", 0.5, 0, 0], ["Pd", "6h", 0.8335, 0.667, 0.25]]}}, "values": {"volume_Å3_per_atom": 15.39, "density_g_per_cm3": 9.9, "formation_energy_eV_per_atom": -0.635, "band_gap_eV": 0.0, "magnetic_order": "none"}, "notes_on_the_results": {"notes": ["Relaxed TiPd₃: space group P6_3/mmc, 16 atoms in the primitive cell, 15.39 Å³ per atom, 9.90 g/cm³", "Neighbours: Ti1 has 12 Pd at 2.79 Å [cuboctahedron]. Ti2 has 12 Pd at 2.79 Å [anticuboctahedron]. Pd1 has 4 Ti at 2.79 Å and 8 Pd at 2.79 Å [cuboctahedron]. Pd2 has 8 Pd (6 at 2.79 and 2 at 2.80 Å) and 4 Ti at 2.79 Å [anticuboctahedron]. The shortest Ti–Ti distance is 3.95 Å.", "Formation energy: −0.635 eV per atom, from hcp Ti (space group P6_3/mmc) and fcc Pd (space group Fm-3m, ferromagnetic in revPBE, unlike the real metal).", "Magnetism: no moments. No lower state came from starting with parallel spins.", "Band gap (revPBE): none, so it is a metal. The density of states at the Fermi level, averaged over about 0.1 eV, is 0.34 per eV per atom."]}, "run_times": {"this_calculation": ["revPBE single point, 5 runs (16 atoms): from 8 s (196 k-points, light settings) to 17 s (486 k-points) on 4 vCPUs (AMD EPYC), summing to 63 s.", "revPBE relaxation (16 atoms, 245 k-points, 6 steps): 14 s on 16 vCPUs (AMD EPYC).", "revPBE single point with band energies (16 atoms, 245 k-points, bands at 95 k-points): 35 s on 16 vCPUs (Intel Xeon).", "Together these used 17 vCPU-minutes."]}}